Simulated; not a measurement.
{"material": "amorphous Si₈₆Na₁₄ oxide", "family": "silicate glasses and oxynitrides", "design": {"base": "Si", "second": "Na", "second_percent": 14, "third": null, "third_percent": 0, "fourth": null, "fourth_percent": 0, "nitrogen": 0}, "nominal_atomic_percent": {"Na": 5.02, "O": 64.16, "Si": 30.82}, "method": "One cell of this glass, which learned potentials quenched from the melt and DFT then relaxed. One cell's values scatter about the glass's. Springs kept the hot anions from pairing. So fast a quench leaves more disorder than a real glass has, and the composition may really crystallise or unmix. VASP then calculated the cells in r²SCAN+rVV10 at one k-point, without spin. A cell counts as relaxed if no force is over 0.15 eV/Å. A learned potential proposes how the ions follow a strain or a field, and directions in which it slides are pinned. That can leave one cell's modulus a fifth too high. The moduli are Voigt's averages, an upper bound. Neighbours are counted within 1.32 times the cation's usual distance to its three nearest anions, and their means are over the cations. The mean bond length averages each kind of bond's median. The formation energy is from the elements' crystals and molecules, whose runs had their own cutoff and k-meshes, with no correction. The electrons' responses are plain r²SCAN's. The spectrum is of independent electrons on a finer mesh, with the empty bands raised by HSE06's shift. Tauc's line is fitted where α is 30,000 to 200,000 per cm, and no gap is given where it ends well below the cells' lowest transitions. The index is at 633 nm, from ε∞ in a finite field, with that spectrum's dispersion.", "check_against_measurements": {"summary": "Against measurements on dense films and bulk glasses of oxides and oxynitrides, this method's mean error, and its root-mean-square error in a change, were: density 1% low and 5% (45 cases); Young's modulus 18% low and 21% (29 cases); index 1% high and 3% (34 cases); dielectric constant κ 3% low and 37% (76 cases); Tauc gap 13% low and 23% (31 cases, and 1 with no value). Over amorphous materials of all sorts, they were 1% high and 2% for 50 bond lengths, and 1% high and 13% for 53 coordination numbers. No formation energy or thermal conductivity was compared.", "properties": {"density": {"bar": "met", "least_change_taken_as_resolved": "12%"}, "Young's modulus": {"bar": "missed, with an error in a change of 21% (23% among films), against a bar of 11% and 64% for predicting no change", "least_change_taken_as_resolved": "26%"}, "refractive index": {"bar": "missed, with an error in a change of 4.1% among films, against a bar of 3.5% and 19% for predicting no change", "least_change_taken_as_resolved": "7%"}, "dielectric constant κ": {"bar": "missed, with an error in a change of 37% (45% among films), against a bar of 15% and 90% for predicting no change", "least_change_taken_as_resolved": "45%"}, "Tauc gap": {"bar": "missed, with an error in a change of 23%, against a bar of 9% and 39% for predicting no change", "least_change_taken_as_resolved": "26%"}, "mean bond length": {"bar": "missed, with an error in a change of 2.7% among films, against a bar of 2% and 22% for predicting no change", "least_change_taken_as_resolved": "4%"}, "mean coordination number": {"bar": "missed, with an error in a change of 13% (15% among films), against a bar of 10% and 69% for predicting no change", "least_change_taken_as_resolved": "17%"}}}, "atoms_in_the_cell": {"Na": 4, "O": 64, "Si": 31}, "density_g_per_cm3": 2.199, "youngs_modulus_gpa": 53.338, "mean_coordination": 4.086, "mean_bond_length_angstrom": 1.742, "formation_energy_ev_per_atom": -2.919, "static_dielectric_constant": 4.874, "refractive_index": 1.455, "tauc_gap_ev": 7.27, "bulk_modulus_gpa": 33.499, "shear_modulus_gpa": 21.601, "electronic_dielectric_constant": 2.092, "hse06_gap_between_levels_at_gamma_ev": 5.022, "failures": [], "structure_from_the_learned_potential": {"cubic_cell_side_angstrom": 11.457, "positions_angstrom": {"Na": [[5.337, 2.152, 10.001], [5.118, 1.45, 2.332], [10.019, 2.734, 4.539], [6.591, 9.844, 0.795]], "O": [[6.642, 8.492, 3.276], [8.712, 10.424, 9.387], [2.025, 11.043, 4.402], [5.808, 2.688, 6.672], [3.713, 4.409, 6.366], [1.681, 9.731, 2.17], [9.103, 7.629, 3.693], [2.74, 6.23, 4.682], [10.676, 5.863, 2.296], [1.729, 9.059, 10.114], [3.552, 8.89, 0.501], [11.153, 3.152, 2.235], [9.37, 6.038, 7.202], [10.087, 1.216, 0.865], [4.469, 0.6, 8.359], [8.706, 10.126, 0.564], [2.883, 0.617, 2.115], [0.147, 10.846, 8.963], [2.428, 6.781, 7.161], [6.636, 0.443, 5.74], [7.532, 1.115, 8.066], [10.574, 8.892, 10.354], [0.129, 6.645, 6.013], [6.033, 5.203, 4.48], [3.42, 1.815, 6.19], [4.884, 6.698, 6.285], [0.346, 0.593, 2.687], [6.097, 3.927, 2.143], [8.17, 3.038, 1.168], [8.949, 3.756, 8.29], [10.786, 1.812, 8.084], [9.866, 5.247, 4.674], [1.368, 8.897, 5.792], [1.557, 4.787, 2.799], [7.841, 9.601, 5.368], [1.258, 1.787, 0.494], [2.241, 7.167, 2.152], [0.362, 8.275, 8.102], [7.63, 5.844, 9.241], [8.382, 2.472, 5.848], [6.04, 10.01, 7.514], [8.222, 5.247, 2.749], [2.89, 10.747, 6.831], [11.416, 4.3, 9.097], [5.575, 10.794, 2.493], [6.916, 5.071, 6.955], [7.469, 5.52, 0.309], [10.989, 4.03, 6.586], [9.952, 3.28, 10.821], [6.284, 11.186, 9.9], [4.617, 3.105, 4.222], [9.86, 5.906, 10.637], [4.021, 2.087, 0.261], [8.168, 7.96, 10.659], [5.244, 9.813, 5.04], [0.407, 11.398, 6.441], [2.775, 11.285, 11.036], [8.095, 1.408, 10.556], [1.87, 1.26, 8.224], [4.015, 8.707, 3.089], [4.081, 5.315, 2.684], [0.477, 4.774, 0.285], [7.364, 7.151, 5.512], [4.223, 9.65, 9.518]], "Si": [[3.426, 6.009, 6.138], [7.766, 8.266, 4.417], [10.47, 5.521, 6.143], [6.469, 10.328, 5.952], [8.202, 5.156, 7.913], [7.51, 4.467, 1.541], [9.46, 6.082, 3.343], [6.289, 6.034, 5.831], [0.244, 4.668, 1.889], [9.057, 9.4, 10.702], [5.191, 4.402, 3.388], [0.019, 1.684, 1.529], [5.238, 10.651, 8.767], [2.655, 5.929, 3.099], [0.398, 0.603, 7.945], [1.094, 7.661, 6.81], [1.632, 10.48, 5.84], [1.73, 11.205, 2.843], [5.363, 9.565, 3.427], [4.447, 3.023, 5.873], [10.528, 3.408, 8.031], [2.8, 1.161, 0.538], [3.18, 0.779, 7.399], [3.063, 9.749, 10.665], [9.055, 2.189, 0.113], [2.876, 8.645, 1.964], [8.297, 6.362, 10.617], [0.315, 9.28, 9.379], [7.776, 0.277, 9.426], [10.82, 4.61, 10.575], [7.204, 1.747, 6.548]]}}, "structure_relaxed_by_dft": {"cubic_cell_side_angstrom": 11.447, "positions_angstrom": {"Na": [[5.341, 2.147, 9.999], [5.109, 1.452, 2.349], [10.018, 2.744, 4.533], [6.578, 9.858, 0.775]], "O": [[6.63, 8.478, 3.269], [8.699, 10.403, 9.355], [2.043, 11.033, 4.405], [5.8, 2.688, 6.662], [3.716, 4.416, 6.357], [1.67, 9.722, 2.174], [9.105, 7.635, 3.674], [2.748, 6.235, 4.675], [10.665, 5.859, 2.275], [1.721, 9.063, 10.116], [3.545, 8.883, 0.506], [11.133, 3.15, 2.229], [9.361, 6.029, 7.194], [10.082, 1.203, 0.867], [4.472, 0.603, 8.366], [8.694, 10.146, 0.543], [2.889, 0.609, 2.116], [0.13, 10.833, 8.967], [2.427, 6.777, 7.163], [6.621, 0.449, 5.738], [7.509, 1.117, 8.065], [10.553, 8.868, 10.348], [0.132, 6.635, 6.01], [6.006, 5.204, 4.472], [3.409, 1.819, 6.2], [4.887, 6.71, 6.28], [0.351, 0.598, 2.702], [6.094, 3.915, 2.142], [8.176, 3.049, 1.155], [8.937, 3.751, 8.29], [10.773, 1.807, 8.09], [9.861, 5.247, 4.657], [1.374, 8.885, 5.787], [1.545, 4.775, 2.814], [7.833, 9.594, 5.359], [1.262, 1.782, 0.501], [2.232, 7.153, 2.144], [0.362, 8.266, 8.1], [7.615, 5.84, 9.228], [8.383, 2.472, 5.856], [6.04, 10.004, 7.508], [8.207, 5.256, 2.744], [2.895, 10.735, 6.839], [11.412, 4.303, 9.077], [5.56, 10.781, 2.48], [6.909, 5.063, 6.938], [7.451, 5.521, 0.308], [10.974, 4.016, 6.568], [9.97, 3.261, 10.806], [6.283, 11.17, 9.904], [4.601, 3.096, 4.213], [9.843, 5.886, 10.63], [4.033, 2.097, 0.283], [8.151, 7.955, 10.646], [5.239, 9.805, 5.033], [0.416, 11.386, 6.442], [2.792, 11.284, 11.023], [8.098, 1.408, 10.542], [1.868, 1.25, 8.236], [4.001, 8.693, 3.096], [4.069, 5.299, 2.664], [0.495, 4.766, 0.279], [7.375, 7.136, 5.489], [4.221, 9.637, 9.51]], "Si": [[3.43, 6.017, 6.135], [7.767, 8.263, 4.402], [10.459, 5.512, 6.129], [6.464, 10.321, 5.945], [8.188, 5.149, 7.902], [7.5, 4.466, 1.538], [9.456, 6.085, 3.326], [6.286, 6.033, 5.819], [0.246, 4.662, 1.881], [9.039, 9.392, 10.685], [5.179, 4.392, 3.379], [0.02, 1.677, 1.534], [5.24, 10.64, 8.765], [2.649, 5.919, 3.095], [0.394, 0.598, 7.95], [1.093, 7.653, 6.807], [1.641, 10.468, 5.84], [1.733, 11.195, 2.849], [5.352, 9.551, 3.419], [4.437, 3.023, 5.867], [10.515, 3.403, 8.021], [2.809, 1.164, 0.544], [3.179, 0.781, 7.407], [3.063, 9.743, 10.658], [9.059, 2.184, 0.113], [2.865, 8.634, 1.967], [8.282, 6.355, 10.605], [0.305, 9.267, 9.38], [7.773, 0.274, 9.419], [10.823, 4.604, 10.56], [7.194, 1.751, 6.547]]}}, "run_times": ["melt and quench on the learned potential PET-MAD-S 1.6, 3 runs (102 atoms): 3,943 to 4,663 s each on 4 vCPUs (AMD EPYC).", "r²SCAN+rVV10 relaxation in VASP, 6 runs (99 to 102 atoms): 394 to 1,297 s each on 16 vCPUs (AMD EPYC, Intel Xeon).", "r²SCAN response to a field in VASP, 4 runs (99 to 102 atoms): 701 to 1,603 s each on 16 vCPUs (AMD EPYC, Intel Xeon).", "r²SCAN+rVV10 force constants in VASP, 4 runs (99 to 102 atoms): 998 to 1,343 s each on 16 vCPUs (AMD EPYC, Intel Xeon).", "r²SCAN+rVV10 elastic constants in VASP, 6 runs (99 to 102 atoms): 1,619 to 3,071 s each on 16 vCPUs (AMD EPYC, Intel Xeon).", "HSE06 levels in VASP, 4 runs (99 to 102 atoms): 115 to 213 s each on 16 vCPUs (AMD EPYC).", "r²SCAN optical spectrum in VASP, 4 runs (99 to 102 atoms): 531 to 613 s each on 16 vCPUs (AMD EPYC, Intel Xeon).", "melt and quench on the learned potential PET-MAD-S 1.6 (with VASP's single points, to correct its pressure), 3 runs (99 atoms): 6,906 to 7,192 s each on 4 vCPUs (AMD EPYC).", "r²SCAN response to a field in VASP (again, by damped steps, as the Born charges had missed their sum rule) (99 atoms): 1,952 s on 16 vCPUs (Intel Xeon)."]}